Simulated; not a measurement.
{"formula": "Na3CoO3", "space_group": "P-1", "property": "electronic permittivity and Born charges", "method": {"name": "HSE06 perturbation theory, with the ions held, on the structure from r²SCAN+U (U = 2.3 eV on Co), in its magnetic order", "program": "dft", "known_error": "In our tests of HSE06 on 15 magnetic insulators, beside four in which it gave no value or didn't finish, the electronic permittivity was typically 6% from the measured one, and no crystal's mean error was much over 10%, except in two compounds of Eu, whose values were 20 and 51% too high."}, "notes": ["The indices and the reflectance, at normal incidence, hold well below the gap and above the vibrations, and the polarisability is by Clausius and Mossotti's relation. A single permittivity is a mean over directions, and the single index and the reflectance follow from the mean electronic permittivity. The principal indices are listed lowest first, and the birefringence is their spread.", "Tensors have x along a and y in the plane of a and b, and a Born tensor is that of the atom at its site's listed position, with a row for each direction of the field. An element's sites are numbered in the structure's order.", "The structure's stability wasn't tested in HSE06.", "The remaining notes are on the crystal's structure and ground state.", "In our tests on oxides, the gap in r²SCAN with a U missed measured ones by 0.5 eV on average, and was about as often too wide as too narrow.", "r²SCAN+U can choose the wrong magnetic order, or give one to a crystal that really has none."], "caution": "The crystal's structure or ground state is in some doubt; see the notes after the results.", "structure": {"cell": {"a": 5.69, "b": 5.878, "c": 6.325, "alpha": 64.38, "beta": 89.37, "gamma": 85.55}, "sites": [["Na", "2i", 0.0632, 0.245, 0.2561], ["Na", "2i", 0.357, 0.7293, 0.0201], ["Na", "2i", 0.4385, 0.7315, 0.5549], ["Co", "2i", 0.1404, 0.3086, 0.6905], ["O", "2i", 0.1945, 0.5758, 0.374], ["O", "2i", 0.2421, 0.0292, 0.6554], ["O", "2i", 0.2534, 0.4069, 0.8999]], "relaxed_in": "r²SCAN+U (U = 2.3 eV on Co)", "starting_structure": "a measured one from the Crystallography Open Database"}, "values": {"electronic_permittivity": 3.0, "refractive_index": 1.73, "principal_refractive_indices": [1.612, 1.766, 1.811], "birefringence": 0.199, "reflectance_below_the_gap": 0.072, "electronic_polarisability_Å3_per_formula_unit": 9.08, "electronic_permittivity_tensor": [[2.77, -0.08, 0.24], [-0.08, 3.2, 0.13], [0.24, 0.13, 3.02]], "born_charges_e": [{"site": "Na1", "mean": 1.01, "tensor": [[0.78, 0, 0.01], [0.07, 1.15, 0.13], [-0.09, 0.08, 1.11]]}, {"site": "Na2", "mean": 1.1, "tensor": [[1.14, 0.03, 0.03], [0.07, 1.04, -0.11], [0.12, 0.05, 1.12]]}, {"site": "Na3", "mean": 1.07, "tensor": [[1.28, -0.02, -0.09], [-0.12, 1.11, 0.07], [-0.05, 0.03, 0.83]]}, {"site": "Co", "mean": 2.1, "tensor": [[1.58, -0.17, 0.6], [-0.17, 2.72, 0.42], [0.6, 0.46, 2.01]]}, {"site": "O1", "mean": -1.62, "tensor": [[-1.94, 0.22, -0.16], [0.14, -1.17, 0.29], [-0.06, 0.27, -1.73]]}, {"site": "O2", "mean": -1.81, "tensor": [[-1.31, 0.38, 0.06], [0.39, -2.92, -0.2], [-0.02, 0, -1.2]]}, {"site": "O3", "mean": -1.86, "tensor": [[-1.53, -0.44, -0.45], [-0.36, -1.91, -0.59], [-0.5, -0.9, -2.15]]}]}, "ground_state": {"method": "r²SCAN+U", "program": "dft", "energy_above_hull_meV_per_atom": 0, "magnetic_order": "antiferromagnetic"}, "notes_on_the_results": {"notes": ["The remaining notes are on the crystal's structure and ground state.", "Learned potentials relaxed some other structures of this formula and put them higher, and DFT didn't calculate them, so one may still be lower."]}, "run_times": {"this_property": ["HSE06 single point (28 atoms, 12 k-points, spin-polarised): 5.3 min on 16 vCPUs (Intel Xeon).", "HSE06 DFPT permittivity and Born charges with their ground state (28 atoms, 12 k-points, further k-points of its own for the field's response, spin-polarised): 12 min on 32 vCPUs (Intel Xeon).", "Together these used 7.7 vCPU-hours."]}}